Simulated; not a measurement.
{"formula": "Cu3InO6", "space_group": "Cmmm", "property": "phonon spectrum", "method": {"name": "harmonic phonons by finite displacements in r²SCAN", "program": "The DFT code for the forces and phonopy 4.13 for the interpolation, with our own scripts for the force constants and sums", "known_error": "In our tests of r²SCAN on magnetic insulators, mostly with a U, the highest optical frequency at Γ, without any longitudinal shift, was typically 1% from the measured one and at worst 35% (17 crystals), and the entropy, which lacks the spins' part, up to 22% too low (4)."}, "notes": ["The force constants are from frozen waves at 8 distinct wavevectors, on a superlattice that is at least 12 Å across.", "The sums over the modes are given whether or not the crystal survives to each temperature, and leave out anharmonicity, thermal expansion and the spins' part.", "An instability between the calculated wavevectors could be missed, as could a weak one to a uniform strain.", "The Debye temperature is that of a Debye spectrum with the same mean frequency, and can lie far from the usual one, which rests on the sound waves.", "The dispersion's lines are in the reciprocal axes of the conventional cell, and run from Γ up to the wave that doubles the primitive cell. A point with * is interpolated, which is least sure for the lowest branches, and can make a real mode imaginary. Without the LO–TO splitting, its longitudinal modes may be too low at ζ = 0, and any interpolated point is less sure.", "Wavevectors q are in the reciprocal axes of the conventional cell. After ≡ comes the shortest equivalent one.", "The remaining notes are on the crystal's structure and ground state.", "r²SCAN can choose the wrong magnetic order, or give one to a crystal that really has none."], "caution": "Some of these results are doubtful; see the notes after them.", "values": {"has_imaginary_modes": false, "highest_frequency_cm-1": 726, "optical_frequencies_at_gamma_cm-1": [99, 139, 149, 153, 197, 233, 246, 270, 287, 299, 312, 335, 392, 411, 414, 425, 427, 452, 486, 486, 496, 536, 555, 642, 643, 664, 673], "frequencies_at_zone_boundary_cm-1": {"q = (1, 0, 1/2)": [58, 124, 141, 183, 187, 214, 220, 227, 238, 246, 290, 312, 317, 344, 364, 370, 381, 391, 419, 444, 466, 505, 515, 548, 550, 552, 555, 616, 691, 712], "q = (0, 0, 1/2)": [70, 130, 170, 177, 183, 192, 215, 231, 239, 247, 274, 285, 314, 337, 349, 374, 382, 414, 431, 457, 466, 508, 510, 516, 536, 563, 626, 643, 644, 688], "q = (1/2, 1/2, 1/2)": [72, 131, 149, 188, 190, 192, 209, 217, 236, 245, 283, 295, 299, 336, 374, 399, 401, 416, 423, 431, 450, 496, 513, 524, 546, 564, 586, 641, 664, 703], "q = (1/2, 1/2, 0)": [74, 85, 115, 126, 126, 158, 176, 192, 205, 226, 242, 292, 297, 317, 364, 384, 403, 421, 422, 429, 465, 468, 485, 516, 545, 546, 598, 654, 670, 713], "q = (1, 0, 0) ≡ (0, 1, 0)": [84, 85, 94, 118, 140, 146, 162, 205, 213, 240, 245, 273, 324, 341, 344, 385, 402, 420, 426, 442, 451, 459, 484, 514, 527, 550, 599, 634, 697, 726]}, "dispersion_cm-1": {"(ζ, 0, 0)": {"ζ = 0": [0, 0, 0, 99, 139, 149, 153, 197, 233, 246, 270, 287, 299, 312, 335, 392, 411, 414, 425, 427, 452, 486, 486, 496, 536, 555, 642, 643, 664, 673], "ζ = 1/2*": [79, 82, 102, 122, 143, 160, 174, 182, 203, 235, 260, 267, 301, 318, 359, 390, 401, 414, 435, 439, 450, 476, 479, 523, 533, 552, 596, 644, 689, 705], "ζ = 1": [84, 85, 94, 118, 140, 146, 162, 205, 213, 240, 245, 273, 324, 341, 344, 385, 402, 420, 426, 442, 451, 459, 484, 514, 527, 550, 599, 634, 697, 726]}, "(0, ζ, 0)": {"ζ = 0": [0, 0, 0, 99, 139, 149, 153, 197, 233, 246, 270, 287, 299, 312, 335, 392, 411, 414, 425, 427, 452, 486, 486, 496, 536, 555, 642, 643, 664, 673], "ζ = 1/2*": [40, 58, 115, 116, 147, 148, 164, 172, 177, 260, 265, 299, 304, 335, 338, 364, 421, 424, 424, 433, 442, 480, 490, 496, 542, 546, 612, 637, 686, 704], "ζ = 1": [84, 85, 94, 118, 140, 146, 162, 205, 213, 240, 245, 273, 324, 341, 344, 385, 402, 420, 426, 442, 451, 459, 484, 514, 527, 550, 599, 634, 697, 726]}, "(0, 0, ζ)": {"ζ = 0": [0, 0, 0, 99, 139, 149, 153, 197, 233, 246, 270, 287, 299, 312, 335, 392, 411, 414, 425, 427, 452, 486, 486, 496, 536, 555, 642, 643, 664, 673], "ζ = 1/4*": [66, 77, 117, 141, 146, 193, 209, 232, 239, 257, 262, 268, 270, 353, 367, 369, 393, 406, 423, 466, 479, 489, 500, 517, 523, 555, 632, 640, 654, 680], "ζ = 1/2": [70, 130, 170, 177, 183, 192, 215, 231, 239, 247, 274, 285, 314, 337, 349, 374, 382, 414, 431, 457, 466, 508, 510, 516, 536, 563, 626, 643, 644, 688]}}, "density_of_states": {"bin_width_cm-1": 40, "percent_of_modes": [0, 3, 4, 8, 7, 9, 7, 5, 4, 8, 10, 6, 7, 8, 3, 3, 3, 4, 0]}, "mean_frequency_cm-1": 365, "mean_frequency_by_element_cm-1": {"Cu": 261, "In": 154, "O": 452}, "debye_temperature_of_the_mean_frequency_K": 701, "widest_gap_cm-1": 0, "zero_point_energy_meV_per_atom": 67.9, "vibrational_free_energy_meV_per_atom": {"50 K": 68, "100 K": 67, "200 K": 59, "298 K": 44, "600 K": -38, "1000 K": -201}, "vibrational_entropy_J_per_K_mol_atoms": {"50 K": 0.9, "100 K": 3.8, "200 K": 11.2, "298 K": 18.0, "600 K": 32.9, "1000 K": 45.0}, "isochoric_heat_capacity_J_per_K_mol_atoms": {"50 K": 2.2, "100 K": 6.9, "200 K": 14.7, "298 K": 18.9, "600 K": 23.1, "1000 K": 24.3}, "isochoric_specific_heat_at_298_K_J_per_g_K": 0.472, "mean_on_site_force_constant_N_per_m": {"Cu": 319, "In": 227, "O": 213}, "rms_displacement_along_one_axis_at_298_K_Å": {"Cu": 0.061, "In": 0.078, "O": 0.073}, "rms_displacement_along_one_axis_at_0_K_Å": {"Cu": 0.036, "In": 0.036, "O": 0.053}, "rms_displacement_by_axis_at_298_K_Å": {"Cu": {"a": 0.057, "b": 0.058, "c": 0.067}, "In": {"a": 0.103, "b": 0.066, "c": 0.057}, "O": {"a": 0.07, "b": 0.071, "c": 0.078}}}, "structure": {"cell": {"a": 6.859, "b": 9.628, "c": 3.141}, "sites": [["Cu", "2a", 0, 0, 0], ["Cu", "4f", 0.25, 0.25, 0.5], ["In", "2b", 0.5, 0, 0], ["O", "4j", 0, 0.3475, 0.5], ["O", "8p", 0.1938, 0.1276, 0]], "relaxed_in": "r²SCAN", "starting_structure": "a calculated one from the Alexandria database"}, "ground_state": {"method": "r²SCAN", "program": "dft", "energy_above_hull_meV_per_atom": 40, "magnetic_order": "antiferromagnetic"}, "notes_on_the_results": {"notes": ["No Born charges could be had, so the LO–TO splitting is left out near Γ, and the top of each band of modes may be too low. So may the highest frequency, and any gap between the bands may be too wide or not be real.", "The zone's boundary is listed only where a wave doubles the cell. The softest mode there has 97% of its kinetic energy on In, and moves the atoms mostly along a. In moves furthest.", "The spectrum has no gap wider than 6 cm⁻¹.", "The forces are those of its calculated antiferromagnetic order at 0 K.", "The remaining notes are on the crystal's structure and ground state.", "Without a U, the gap in r²SCAN of a compound with moments on an open d shell can be several times too narrow."]}, "run_times": {"this_property": ["r²SCAN single point, 66 runs (spin-polarised): from 49 s (20 atoms, 360 k-points) to 17 min (40 atoms, 180 k-points) on 16 vCPUs (Intel Xeon), summing to 4.9 h.", "PBEsol+U single point, 5 runs (20 atoms, spin-polarised): from 7 s (3×3×3 k-mesh, light settings) to 51 s (192 k-points) on 4 vCPUs (Intel Xeon), summing to 95 s.", "PBEsol+U single point (20 atoms, 6×6×6 k-mesh, spin-polarised): 37 s on 16 vCPUs (Intel Xeon).", "PBEsol+U search for the lowest filling of the orbitals, 2 runs (20 atoms, 16 k-points, spin-polarised, light settings): 14 to 32 s each on 4 vCPUs (Intel Xeon).", "PBEsol+U relaxation (20 atoms, 5×5×5 k-mesh, spin-polarised, 6 steps): 24 s on 16 vCPUs (Intel Xeon).", "PBEsol+U single point with band energies, 2 runs (20 atoms, 192 k-points, spin-polarised): 13 s (bands at 12 k-points) and 27 s (bands at 104 k-points) on 16 vCPUs (Intel Xeon).", "phonopy, phonon spectrum and thermal properties from given force constants (10 atoms): 1 s on 4 vCPUs (AMD EPYC).", "phonopy, phonon density of states from given force constants (10 atoms): 1 s on 4 vCPUs (AMD EPYC).", "phonopy, phonon dispersion from given force constants (10 atoms): 1 s on 4 vCPUs (AMD EPYC).", "Together these used 79 vCPU-hours."]}}